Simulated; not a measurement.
{"formula": "Si3N4", "space_group": "Fd-3m", "property": "sound speeds, the Debye temperature, and rough estimates of the thermal conductivity", "method": {"name": "Christoffel's equation for sound, starting from the crystal as relaxed in r²SCAN", "program": "dft", "run_in": "r²SCAN", "by_quantity": ["Debye temperature, longitudinal speed of sound, transverse speed of sound: r²SCAN, from the elastic constants"], "in_general": "The elastic constants, from strained cells in the ground state's own method, give the speeds and the Debye temperature. Cahill's model gives the conductivity of a glass, and Slack's formula a rough one for the crystal, with no scattering calculated and the anharmonicity guessed from Poisson's ratio. In our test on 51 measured crystals, with r²SCAN's elastic constants, Slack's was typically off by a factor of 2.6, either way. The ground state's own program gives the stresses. Our own scripts fit the elastic constants to them, and apply the published formulas."}, "values": {"longitudinal_sound_speed_of_a_polycrystal_in_km/s": 13.05, "shear_sound_speed_of_a_polycrystal_in_km/s": 8.24, "Debye_mean_of_the_sound_speeds_in_km/s": 8.97, "highest_sound_speed_in_any_direction_in_km/s": 14.09, "lowest_sound_speed_in_any_direction_in_km/s": 6.73, "acoustic_impedance_of_a_polycrystal_in_MRayl": 52.6, "Debye_temperature_from_the_elastic_constants_in_K": 1322, "least_lattice_thermal_conductivity_at_300_K_by_Cahill's_model_in_W/(m_K)": 1.83, "lattice_thermal_conductivity_at_300_K_by_Slack's_formula_in_W/(m_K)": 130.3}, "structure": {"origin_choice": 2, "cell": {"a": 7.73}, "sites": [["Si", "8a", 0.125, 0.125, 0.125], ["Si", "16d", 0.5, 0.5, 0.5], ["N", "32e", 0.2574, 0.2574, 0.2574]], "relaxed_in": "r²SCAN", "starting_structure": "a calculated one from the Open Quantum Materials Database"}, "notes_on_the_results": {"notes": ["Sound, from the elastic constants by the DFT code's r²SCAN: in a polycrystal 13.05 km/s lengthwise and 8.24 in shear, from a bulk modulus of 322 GPa, a shear modulus of 274 GPa and a density of 4.03 g/cm³. Its acoustic impedance is 52.6 MRayl.", "The three waves' speeds in km/s are 11.83, 9.44 and 9.44 along a. Over all directions they range from 6.73 to 14.09.", "Debye temperature: 1322 K, from a mean speed of 8.97 km/s, which is over the single crystal's directions and weights the slowest waves most.", "Cahill's model gives 1.83 W/(m K) at 300 K for the conductivity that its lattice would have as a glass, which is roughly the least that it could have.", "Slack's formula gives 130 W/(m K) at 300 K, for 14 atoms in the primitive cell and a Grüneisen parameter of 1.17, which is only guessed from Poisson's ratio, 0.17. No scattering of phonons was calculated."]}, "run_times": {"this_calculation": ["r²SCAN relaxation in a fixed cell for the elastic constants, 2 runs (14 atoms, 6×6×6 k-mesh): 7 s (3 steps) and 11 s (4 steps) on 16 vCPUs."]}}